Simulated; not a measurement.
{"formula": "WMoTe2S2", "space_group": "P-6m2", "property": "band gap", "method": {"name": "HSE06, without phonons or spin–orbit coupling, but for the values that name the coupling", "program": "dft"}, "notes": ["The change that spin–orbit coupling makes to the gap is from HSE06 made self-consistent with it."], "caution": "Some of these results are doubtful; see the notes after them.", "values": {"band_gap_eV": 0.13, "gap_type": "indirect", "valence_top_at": "M", "conduction_bottom_at": "K", "least_direct_gap_eV": 0.38, "least_direct_gap_at": "K", "band_gap_with_spin_orbit_eV": 0.11, "least_direct_gap_with_spin_orbit_eV": 0.2}, "structure": {"cell": {"a": 3.334, "c": 13.416}, "sites": [["W", "1a", 0, 0, 0], ["Mo", "1d", "1/3", "2/3", 0.5], ["Te", "2g", 0, 0, 0.3601], ["S", "2h", "1/3", "2/3", 0.1126]], "relaxed_in": "r²SCAN+rVV10", "starting_structure": "a calculated one from the Alexandria database"}, "ground_state": {"method": "r²SCAN+rVV10", "program": "dft", "energy_above_hull_meV_per_atom": 90, "band_gap_eV": 0.0, "band_gap_with_spin_orbit_eV": 0.0, "magnetic_order": "none"}, "notes_on_the_results": {"notes": ["In so narrow a gap the coupling may have inverted the bands, which this calculation doesn't check.", "The remaining notes are on the crystal's structure and ground state.", "The ground state's bands, in r²SCAN+rVV10, touch or overlap only slightly, and that functional can close a real gap."], "on_the_method": {"known_error": "In our tests on 27 semiconductors to which it gave under 1 eV, HSE06 missed the measured gap by 0.2 eV on average."}}, "run_times": {"this_property": ["HSE06 single point with band energies, 2 runs (6 atoms, 128 k-points): 19 s (bands at 2 k-points) and 26 s (bands at 3 k-points) on 16 vCPUs (AMD EPYC).", "HSE06 single point (6 atoms, 128 k-points): 22 s on 16 vCPUs (AMD EPYC).", "HSE06+SOC single point with band energies, 2 runs (6 atoms, 128 k-points): 1.8 min (bands at 1 k-point) and 2.7 min (bands at 3 k-points) on 16 vCPUs (AMD EPYC).", "Together these used 90 vCPU-minutes."]}}